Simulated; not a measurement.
{"reaction": "[Au(NH₃)(H₂O)]⁺ + NH₃ ⇌ [Au(NH₃)₂]⁺ + H₂O", "what": "Binding of NH₃, to give Au(I) with 2 × ammonia, at a net charge of +1", "ligand": {"name": "ammonia", "as_a_neutral_molecule": "NH₃", "SMILES_without_its_movable_protons,_and_with_its_donors_numbered": "[NH3:1]"}, "about": "An equilibrium in water at 25 °C and infinite dilution, of the sort that decides what wet etches, cleans and polishes dissolve and keep in solution. A complex here has one central atom, and is given in its lowest form found, with whatever number of bound waters that has. Ions and ligands are crossed to fill series, so many of these species would really precipitate, polymerise or react further, or form too slowly to be seen, and none of that is considered.", "series": ["Binding of NH₃, to give M(I) with 2 × ammonia, at a net charge of +1", "Binding of L, with a charge of 0, to give Au(I) with 2 × L, at a net charge of +1", "Binding of NH₃, to give Au(I) with n × ammonia, at a net charge of +1"], "method": {"solvent": "There are two models of the water, both inside a continuum. The fuller one gives each solute 12 explicit outer waters, beyond any that are bound to its centre. The other has no outer waters. The continuum has no hydrogen bonds, and hydrates small or highly charged ions too weakly, so without outer waters a reaction that neutralises charge is often too favourable by many powers of ten.", "structures": "The learned potential OrbMol-v2, with a cheap continuum and corrections from DFT, searched the number of bound waters, the donors, the protons' places, the shape and the conformation. The lowest forms were then relaxed in B3LYP-D4 by PySCF, in C-PCM water with SMD's radii, with def2-SVP on H to F, def2-TZVP on heavier atoms (less the main groups' f functions), and diffuse functions on N, chalcogens and halogens. They were ranked by their free energy in ωB97M-V, the main method, less 8 kJ/mol for each bound water, which is our estimate of its gain from outer waters. The lowest was given outer waters, as were any close second and any likely form with one or two more bound waters, which may last only among outer ones. The lowest of those was then taken, by that method and the potential's vibrations, or by DFT's own where those were in doubt. It's used in every method. The model with no outer waters uses the form from which that cluster was begun, which needn't be its own lowest. Except under its clusters, a species is described below as it is with no outer waters.", "outer_waters": "The learned potential searched about 250 arrangements of the outer waters on that form, and B3LYP-D4 relaxed the whole of the likeliest cluster in which the solute keeps its protons and ligands. Its vibrations are from one-sided differences of DFT's forces, less the potential's estimate of their anharmonic error. A solute X has the chemical potential of X(H₂O)₁₂, less that of (H₂O)₁₂ at a twelfth of the liquid's concentration. One minimum so stands for the liquid's many arrangements. Bound waters may come off as it relaxes, which leaves more than 12 outer ones, and those further ones are subtracted at water's own chemical potential. The solute's conformation isn't searched again among the waters, so it may keep an inner hydrogen bond that they would really open. A free ligand, or an ion with only water's ligands, usually has the mean of two or three independent searches. Any CCSD(T) value with outer waters is ωB97M-V's, plus what CCSD(T) changes in the reaction without them, in which each proton is for this counted as H₃O⁺ less H₂O. There is none if a species has another form among the waters.", "free_energies": "All methods share the terms for nuclear motion: a rigid rotor with B3LYP-D4's unscaled harmonic vibrations, from differences of its forces, with Grimme's free-rotor entropy for modes under about 100 cm⁻¹. Small imaginary wavenumbers, which waters' nearly free turns often give, count as real. The terms include the spin's multiplicity and the symmetry number, which for a complex and its clusters is that of its donors on the nearest ideal polyhedron, halved if it's chiral and its ligand isn't. A linear complex has the whole molecule's, if that is larger. Other forms, conformers and orbital degeneracy aren't counted. Solutes are at 1 mol/L, and water is the pure liquid.", "energies": "Final energies are single points by PySCF, in the def2-TZVPD basis with density fitting, in SMD's continuum of water at 25 °C, with SMD18's radii for Br and I and at least 2 Å for each metal. Elements past Kr have def2's scalar-relativistic core potentials, and there is no other relativity, no spin–orbit coupling and no counterpoise correction. The second continuum is C-PCM, with 1.2 times the van der Waals radii (1.32 Å for H, and at least 2.4 Å for metals) and no surface tensions. The values in a vacuum are on the same structures. There most ions with two or more negative charges don't bind their last electrons, which only the basis holds in. CCSD(T) is a composite estimate of its basis limit in a vacuum, with ωB97M-V's solvation energy added: Hartree–Fock in quadruple zeta, MP2's correlation extrapolated from triple and quadruple zeta (both by PySCF), and Psi4's DLPNO-CCSD(T) less its local MP2 in triple zeta, with its normal cut-offs, but for a tight one on pairs and looser ones on triples. The bases are jun-cc-pV(n+d)Z for H, B to F and Al to Cl, cc-pwCVnZ for the d block, and aug-cc-pwCVnZ less its highest diffuse shell for the heavier p block, with core potentials from Cu on. The d block's outer cores and the heavier p block's d shells are correlated, and other cores are frozen. On 14 small reactions of ours, the local approximation was 0.014 eV (0.6% of their mean size) from canonical CCSD(T) on average, and at most 0.04 eV (3%), and bound every complex a little too weakly.", "water": "With outer waters, a water molecule's chemical potential is the step from (H₂O)₁₂ to (H₂O)₁₃, by the means of about 16 searches of each. Without them, it's that of one molecule in the continuum, at 55.34 mol/L.", "properties": "Charges, spins and Wiberg's bond orders are of ωB97M-V's orbitals in SMD, in intrinsic atomic orbitals that are built on the free atoms' Hartree–Fock orbitals. The frontier levels are that calculation's too, where the lowest empty one is often a diffuse state, and the dipole is about the centre of mass.", "tests": "Of 464 species that were searched again with twice the starts, 13 came out over 14 kJ/mol lower with outer waters, which is 2.5 powers of ten in a constant, and 13 as much higher. The largest fall was 25 kJ/mol. Of 925 searches of outer waters on ions that had several, 1 ended over 25 kJ/mol above their middle one, or the lower of two. Such a stray is left out, but wouldn't be noticed in a complex with a ligand, which nearly always has only one. In 189 reactions with no outer waters, ωB97M-V/def2-QZVPPD was 2.9 kJ/mol from the main method on average (4.2% of their free energies' mean size). In 189 reactions with no outer waters, ωB97M-V by Psi4 was 0.9 kJ/mol from the main method on average (1.3% of their free energies' mean size).", "runs": "The runs below include those on rival forms, whose warnings needn't apply to the forms that are used."}, "results": [{"model": "with 12 outer waters", "equation": "[Au(NH₃)(H₂O)]⁺ + NH₃ ⇌ [Au(NH₃)₂]⁺ + H₂O", "known_error": "Against 553 binding constants that were measured, or follow from measured constants, ωB97M-V's values with 12 outer waters were 2.5 powers of ten off on average (50% of their mean size), with a mean error of +1.8. The other methods' average misses were: PBE0-D3(BJ) 3.3, r²SCAN-D4 2.9, CCSD(T) 2.5 (on 131). Between like-charged cases that differ only in the ion or the ligand, the 2741 changes were off by 67% of their measured mean size, and 92% of the 1754 of a power of ten or more had the right sign. Within one oxidation state, the 2708 changes were off by 67% of their measured mean size, and 92% of the 1736 of a power of ten or more had the right sign. The check of ωB97M-V, whose marks were 2 powers of ten, 50% and 85%, was missed. For the 270 with a ligand that we class, like this one, as binding by one donor, the mean error was +0.3, with a standard deviation of 1.9. For the 8 with this case's charges, the mean error was +0.3, with a standard deviation of 1.5. For the 23 with this ligand, the mean error was +1.3, with a standard deviation of 1.1. Too few have this ion to give an error for those.", "scatter": "Independent searches of one solute's outer waters scatter by about 6 kJ/mol, which here is a standard deviation of about 1.5 in the value.", "log₁₀ K of binding": {"ωB97M-V": 11.7, "PBE0-D3(BJ)": 11.8, "r²SCAN-D4": 11.1, "CCSD(T)": 12.8}, "agreement": "The 4 methods agree in sign, and span 1.7, or 15% of ωB97M-V's value. They share the structures and the model of the water, whose errors aren't in that spread."}, {"model": "with no outer waters", "equation": "[Au(NH₃)(H₂O)]⁺ + NH₃ ⇌ [Au(NH₃)₂]⁺ + H₂O", "known_error": "Against 553 binding constants that were measured, or follow from measured constants, ωB97M-V's values with no outer waters were 9.3 powers of ten off on average (185% of their mean size), with a mean error of +9.3. The other methods' average misses were: PBE0-D3(BJ) 10.0, r²SCAN-D4 10.1, LC-ωPBE-D3(BJ) 10.4, CCSD(T) 9.1 (on 188). Between like-charged cases that differ only in the ion or the ligand, the 2741 changes were off by 121% of their measured mean size, and 93% of the 1754 of a power of ten or more had the right sign. Within one oxidation state, the 2708 changes were off by 120% of their measured mean size, and 93% of the 1736 of a power of ten or more had the right sign. The check of ωB97M-V, whose marks were 2 powers of ten, 50% and 85%, was missed. For the 270 with a ligand that we class, like this one, as binding by one donor, the mean error was +6.9, with a standard deviation of 5.1. For the 8 with this case's charges, the mean error was +3.2, with a standard deviation of 1.3. For the 23 with this ligand, the mean error was +3.0, with a standard deviation of 1.5. Too few have this ion to give an error for those.", "log₁₀ K of binding": {"ωB97M-V": 12.4, "PBE0-D3(BJ)": 13.7, "r²SCAN-D4": 13.2, "LC-ωPBE-D3(BJ)": 13.4, "CCSD(T)": 13.4}, "agreement": "The 5 methods agree in sign, and span 1.3, or 10% of ωB97M-V's value. They share the structures and the model of the water, whose errors aren't in that spread.", "in_another_continuum": {"ωB97M-V in C-PCM": 12.9}}], "free_energy's_parts_kJ_per_mol": {"ωB97M-V energy in a vacuum": -97.3, "ωB97M-V SMD solvation": 9.2, "B3LYP-D4 nuclear motion, with spin and symmetry": 17.6, "total with no outer waters": -70.5, "ωB97M-V change to the model with outer waters": 3.6, "total with 12 outer waters": -66.9}, "species": [{"species": "[Au(NH₃)(H₂O)]⁺", "spin": "singlet", "coordination_number": 2, "shape": "linear", "opposite_each_other": ["H₂O and NH₃"], "bonds_to_the_centre": [{"donor": "NH₃", "B3LYP-D4_lengths_Å": [2.04], "ωB97M-V_bond_orders": [0.47]}, {"donor": "H₂O", "B3LYP-D4_lengths_Å": [2.092], "ωB97M-V_bond_orders": [0.28]}], "ωB97M-V_charges_e": {"Au": 0.53, "NH₃": 0.29, "H₂O": 0.18}, "most_positive_proton": {"on": "O", "ωB97M-V_charge_e": 0.453, "B3LYP-D4_bond_length_Å": 0.974}, "ωB97M-V_levels_eV": {"highest filled": -10.09, "lowest empty": 0.643}, "ωB97M-V_dipole_D": 2.23, "ωB97M-V_SMD_solvation_energy_kJ_per_mol": -280.1, "CCSD_T1_diagnostic": 0.0122, "B3LYP-D4_zero_point_energy_kJ_per_mol": 168.4, "symmetry_number": 1, "searched": {"relaxations by the learned potential": 264, "constitutions ranked by DFT": 5, "forms that DFT began to relax": 5}, "its_clusters_with_outer_waters": [{"hydrogen_bonds_given_to_the_outer_waters": 4, "hydrogen_bonds_taken_from_them": 1, "ωB97M-V_charge_on_them_e": 0.22, "B3LYP-D4_bonds_to_the_centre_Å": {"NH₃": [2.037], "H₂O": [2.067]}, "ωB97M-V_chemical_potential_less_that_with_no_outer_waters_kJ_per_mol": 13.2}]}, {"species": "NH₃", "spin": "singlet", "most_positive_proton": {"on": "N", "ωB97M-V_charge_e": 0.304, "B3LYP-D4_bond_length_Å": 1.023}, "ωB97M-V_most_negative_donor's_charge_e": -0.91, "ωB97M-V_levels_eV": {"highest filled": -10.225, "lowest empty": 1.528}, "ωB97M-V_dipole_D": 2.06, "ωB97M-V_SMD_solvation_energy_kJ_per_mol": -13.8, "CCSD_T1_diagnostic": 0.0081, "B3LYP-D4_zero_point_energy_kJ_per_mol": 88.7, "symmetry_number": 3, "searched": {"relaxations by the learned potential": 88, "constitutions ranked by DFT": 1, "forms that DFT began to relax": 1}, "its_clusters_with_outer_waters": [{"hydrogen_bonds_given_to_the_outer_waters": 0, "hydrogen_bonds_taken_from_them": 1, "ωB97M-V_charge_on_them_e": -0.11, "ωB97M-V_chemical_potential_less_that_with_no_outer_waters_kJ_per_mol": 13.4}, {"hydrogen_bonds_given_to_the_outer_waters": 0, "hydrogen_bonds_taken_from_them": 1, "ωB97M-V_charge_on_them_e": -0.12, "ωB97M-V_chemical_potential_less_that_with_no_outer_waters_kJ_per_mol": 7.4}, {"hydrogen_bonds_given_to_the_outer_waters": 1, "hydrogen_bonds_taken_from_them": 1, "ωB97M-V_charge_on_them_e": -0.1, "ωB97M-V_chemical_potential_less_that_with_no_outer_waters_kJ_per_mol": 12.0}]}, {"species": "[Au(NH₃)₂]⁺", "spin": "singlet", "coordination_number": 2, "shape": "linear", "bonds_to_the_centre": [{"donor": "NH₃", "B3LYP-D4_lengths_Å": [2.064, 2.064], "ωB97M-V_bond_orders": [0.41, 0.41]}], "ωB97M-V_charges_e": {"Au": 0.47, "NH₃, on average": 0.27}, "most_positive_proton": {"on": "N", "ωB97M-V_charge_e": 0.355, "B3LYP-D4_bond_length_Å": 1.025}, "ωB97M-V_levels_eV": {"highest filled": -9.943, "lowest empty": 1.003}, "ωB97M-V_dipole_D": 0.01, "ωB97M-V_SMD_solvation_energy_kJ_per_mol": -253.9, "CCSD_T1_diagnostic": 0.0112, "B3LYP-D4_zero_point_energy_kJ_per_mol": 204.3, "B3LYP-D4_symmetric_stretch_of_the_bonds_to_the_centre_cm⁻¹": 488, "symmetry_number": 6, "searched": {"relaxations by the learned potential": 352, "constitutions ranked by DFT": 4, "forms that DFT began to relax": 4}, "B3LYP-D4_harmonic_wavenumbers_cm⁻¹": "68 164 164 488 496 694 695 749 751 1265 1269 1574 1577 1578 1578 3441 3442 3541 3541 3541 3542", "B3LYP-D4_atoms_Å": "Au 0.000 0.000 0.000; N -1.670 0.824 -0.891; H -2.528 0.594 -0.377; H -1.794 0.486 -1.851; H -1.611 1.846 -0.936; N 1.670 -0.823 0.892; H 2.314 -0.100 1.230; H 1.422 -1.406 1.698; H 2.197 -1.415 0.241", "its_clusters_with_outer_waters": [{"hydrogen_bonds_given_to_the_outer_waters": 4, "hydrogen_bonds_taken_from_them": 0, "ωB97M-V_charge_on_them_e": 0.13, "B3LYP-D4_bonds_to_the_centre_Å": {"NH₃": [2.059, 2.061]}, "ωB97M-V_chemical_potential_less_that_with_no_outer_waters_kJ_per_mol": 18.7}], "the_first_cluster's_B3LYP-D4_atoms_Å": "Au 0.000 0.000 0.000; N -1.599 1.126 -0.649; H -2.432 0.935 -0.071; H -1.843 0.924 -1.623; H -1.363 2.127 -0.586; N 1.608 -1.080 0.698; H 2.473 -0.530 0.578; H 1.500 -1.262 1.708; H 1.724 -1.977 0.219; O -2.387 -0.239 3.486; H -1.917 -1.086 3.443; H -1.683 0.448 3.390; O -3.789 0.348 1.216; H -4.480 -0.311 1.052; H -3.322 0.055 2.040; O -0.508 1.730 2.987; H -1.073 2.488 2.658; H -0.183 1.306 2.172; O 1.317 -0.972 3.688; H 2.079 -0.342 3.624; H 0.537 -0.401 3.747; O 1.830 3.079 3.384; H 0.943 2.637 3.375; H 1.753 3.834 3.986; O 6.331 1.343 -0.240; H 6.403 1.744 -1.120; H 6.830 1.941 0.339; O -1.885 3.817 2.045; H -2.809 3.559 1.810; H -1.410 3.908 1.188; O 3.419 0.782 3.382; H 3.608 0.776 2.413; H 2.956 1.637 3.516; O -0.380 3.828 -0.276; H 0.550 3.667 0.019; H -0.345 4.619 -0.834; O -4.456 2.983 1.479; H -4.296 2.014 1.356; H -4.784 3.296 0.623; O 2.174 3.315 0.671; H 2.739 4.071 0.451; H 2.083 3.339 1.657; O 3.718 0.954 0.622; H 4.630 1.135 0.300; H 3.221 1.797 0.531"}], "run_times": ["a search by a learned potential (OrbMol-v2, with a cheap continuum), with single points by B3LYP-D4 in C-PCM water in PySCF, 4 runs (3 to 9 atoms): 18 to 59 s each on 8 vCPUs (AMD EPYC, Intel Xeon).", "relaxation of the likeliest forms by B3LYP-D4 in C-PCM water, in PySCF, 6 runs (3 to 12 atoms): 17 to 194 s each on 4 vCPUs (AMD EPYC, Intel Xeon).", "a search by a learned potential (OrbMol-v2, with a cheap continuum), with single points and forces by B3LYP-D4 in C-PCM water in PySCF, 2 runs (11 to 12 atoms): 64 to 94 s each on 8 vCPUs (Intel Xeon).", "vibrations by B3LYP-D4 in C-PCM water, in PySCF, 4 runs (3 to 9 atoms): 5 to 133 s each on 4 vCPUs (AMD EPYC).", "def2-TZVPD single points in PySCF, in four functionals in SMD water, and in ωB97M-V also in C-PCM and a vacuum, 4 runs (3 to 9 atoms): 11 to 110 s each on 4 vCPUs (AMD EPYC).", "a search for forms with more bound waters by a learned potential (OrbMol-v2, with a cheap continuum), with single points by B3LYP-D4 in C-PCM water in PySCF, 2 runs (11 to 12 atoms): 20 to 29 s each on 8 vCPUs (AMD EPYC).", "a search of outer waters by a learned potential (OrbMol-v2, with a cheap continuum), 5 runs (40 to 45 atoms): 500 to 1,100 s each on 32 vCPUs (AMD EPYC).", "relaxation with outer waters by B3LYP-D4 in C-PCM water, in PySCF, 5 runs (40 to 45 atoms): 252 to 827 s each on 16 vCPUs (AMD EPYC).", "vibrations with outer waters by B3LYP-D4 in C-PCM water, in PySCF, 5 runs (40 to 45 atoms): 763 to 1,576 s each on 32 vCPUs (AMD EPYC).", "def2-TZVPD single points in PySCF, in three functionals in SMD water, 4 runs (40 to 44 atoms): 663 to 1,203 s each on 8 vCPUs (AMD EPYC).", "def2-TZVPD single points in PySCF, in three functionals in SMD water (45 atoms): 509 s on 16 vCPUs (AMD EPYC)."]}